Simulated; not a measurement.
{"formula": "Rb2GeTe3", "space_group": "C2/m", "property": "relaxed structure and formation energy", "method": {"name": "r²SCAN+rVV10", "program": "dft"}, "notes": ["A learned potential took the relaxation's first steps, and DFT finished it. No distortion of lower symmetry was looked for, except any that an order of spins or orbitals brings, so the crystal may be unstable against one.", "The values with spin–orbit coupling rest on a further run, with no atom moved. All the others leave it out.", "The hull is built from a list of measured and predicted phases of these elements, in the same method. Most of those were relaxed by a learned potential and then loosely by DFT, which in a few left the potential's cell as it was.", "A label such as Rb1 counts that element's sites, in the structure's order.", "The formation energy is relative to bcc Rb, diamond Ge and trigonal Te.", "Our list of phases has no other structure of this formula, so none was compared.", "Without spin–orbit coupling, a narrow gap in r²SCAN+rVV10 of a compound of Sb, Te, Hg or Tl can be too wide as well as too narrow.", "With spin–orbit coupling a gap in r²SCAN+rVV10 is usually too narrow, so it needn't be nearer the real one than the gap without."], "caution": "Some of these results are doubtful; see the notes after them.", "values": {"formation_energy_eV_per_atom": -0.747, "energy_above_hull_meV_per_atom": 23, "cohesive_energy_eV_per_atom": 2.95, "band_gap_eV": 0.66, "gap_is_direct": false, "least_direct_gap_eV": 0.78, "density_g_per_cm3": 4.24, "volume_Å3_per_atom": 40.86, "magnetic_order": "none", "formation_energy_with_spin_orbit_eV_per_atom": -0.746, "band_gap_with_spin_orbit_eV": 0.56, "least_direct_gap_with_spin_orbit_eV": 0.71, "dimensions_of_bonding": 3, "is_polar": false, "nearest_neighbours_Å": {"Ge–Te": 2.53, "Rb–Te": 3.57}, "neighbours": {"Rb1": "7 Te at 3.57 to 3.90 Å [distorted RbTe₇ pentagonal bipyramid]", "Rb2": "7 Te at 3.61 to 4.25 Å [2 more Te at 4.52 Å]", "Ge": "4 Te (2 at 2.53 and 2 at 2.66 Å) [GeTe₄ tetrahedron, angles 94 to 119°]", "Te1": "2 Ge at 2.66 Å (86° apart) and 4 Rb (2 at 3.90 and 2 at 4.25 Å)", "Te2": "1 Ge at 2.53 Å and 5 Rb (1 at 3.57, 2 at 3.61 and 2 at 3.83 Å)", "Te3": "1 Ge at 2.53 Å and 5 Rb at 3.66 to 3.81 Å"}, "shortest_distances_of_other_pairs_Å": {"Ge–Ge": 3.63}, "lowest_mixture_of_other_formulas": [{"formula": "Rb3GeTe3", "space_group": "C2/c", "share_of_atoms": 0.467, "formation_energy_eV_per_atom": -0.963, "structure_is_by_analogy": true}, {"formula": "Rb2GeTe4", "space_group": "P2_1/c", "share_of_atoms": 0.467, "formation_energy_eV_per_atom": -0.678, "structure_is_by_analogy": true}, {"formula": "GeTe", "space_group": "R-3m", "share_of_atoms": 0.067, "formation_energy_eV_per_atom": -0.069, "structure_is_from": "Alexandria"}], "energy_above_that_mixture_meV_per_atom": 23}, "structure": {"cell": {"a": 14.567, "b": 7.576, "c": 10.563, "beta": 122.74}, "sites": [["Rb", "4i", 0.094, 0, 0.3764], ["Rb", "4i", 0.3084, 0, 0.1729], ["Ge", "4i", 0.3794, 0, 0.8103], ["Te", "4g", 0, 0.2437, 0], ["Te", "4i", 0.1922, 0, 0.7719], ["Te", "4i", 0.3937, 0, 0.5816]], "relaxed_in": "r²SCAN+rVV10", "before_relaxation": {"source": "a calculated one, made by putting other elements into a structure from the Materials Project or the Crystallography Open Database and relaxing it with the learned potential PET-OMat", "space_group": "C2/m", "cell": {"a": 15.234, "b": 7.764, "c": 11.028, "beta": 123.97}, "sites": [["Rb", "4i", 0.0954, 0, 0.3841], ["Rb", "4i", 0.3143, 0, 0.1753], ["Ge", "4i", 0.3813, 0, 0.8182], ["Te", "4g", 0, 0.2429, 0], ["Te", "4i", 0.198, 0, 0.7774], ["Te", "4i", 0.3898, 0, 0.5922]]}}, "notes_on_the_results": {"notes": ["With a gap as narrow as this crystal's, r²SCAN+rVV10 can put the wrong valley lowest, as it does in Ge.", "Through its 4 Te, Ge shares an edge with 1 Ge. That count leaves out Rb.", "No moments survive from a start with parallel spins.", "The band gap is indirect, from Γ to the zone-boundary point k = (1, 0, −0.5). The least direct gap lies at a point near k = (0.8, 0, −0.4). Here k is in the reciprocal axes of the conventional cell."], "on_the_method": {"known_error": "On compounds with a large volume per atom in our tests, it missed measured formation enthalpies by 0.06 eV per atom and volumes by 1.7% on average. Its competing phases and elements may have used any of our builds. Put on one zero, their energies agreed within 0.13 meV per atom in nine of ten, but about one magnetic run in fifty ended in another state."}}, "run_times": {"relaxation_and_ground_state": ["The learned potential PET-MAD, first guess at the structure, which DFT may not use (12 atoms): 12 s on 4 vCPUs (AMD EPYC).", "r²SCAN+rVV10 single point, 2 runs (12 atoms): 13 s (24 k-points, spin-polarised) and 15 s (30 k-points) on 4 vCPUs.", "r²SCAN+rVV10 relaxation (12 atoms, 45 k-points, 7 steps): 57 s on 4 vCPUs (Intel Xeon 6975P-C).", "r²SCAN+rVV10 relaxation (12 atoms, 100 k-points, 2 steps): 3 s on one H100 GPU.", "r²SCAN+rVV10 single point with band energies (12 atoms, 48 k-points, bands at 91 k-points): 3 s on one H100 GPU.", "r²SCAN+rVV10 single point with band energies, 2 runs (12 atoms, 48 k-points): 26 s (bands at 40 k-points) and 33 s (bands at 31 k-points) on 4 vCPUs.", "r²SCAN+rVV10+SOC single point with band energies (12 atoms, 30 k-points, bands at 13 k-points): 68 s on 4 vCPUs (Intel Xeon 6975P-C).", "r²SCAN+rVV10+SOC single point with band energies (12 atoms, 30 k-points, with a search for the band edges over many further k-points): 44 s on 16 vCPUs (AMD EPYC).", "Together these used 27 vCPU-minutes and 6 s of an H100."]}}